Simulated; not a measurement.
{"material": "monolayer GaS on HfTe₂", "family": "contacts to monolayer semiconductors", "design": {"channel": "GaS", "contact": "HfTe2", "face": null}, "system": "monolayer GaS on HfTe₂", "channel": "GaS", "contact": "HfTe₂", "contact_structure": "1T", "contact_face": "(0001)", "method": "One unstrained sheet on a slab of the contact, relaxed in r²SCAN+rVV10 by our DFT code, with 0.1 eV of Gaussian smearing, from a structure that the learned potential PET-MAD had chosen and relaxed. The free sheet's HSE06 band edges, with spin–orbit shifts from r²SCAN in VASP, are placed by the electrostatic potential at the sheet's innermost atoms. The values are the cells' weighted mean.", "check_against_measurements": {"summary": "Against published spectra of 18 monolayers on clean conductors (such as those of Bruix et al.), hole barriers were 0.20 eV off (root mean square, and 0.64 at worst), and the change from one channel to another 0.13 eV off, while three monolayer transistors' electron barriers (Xing et al. and Liu et al.) were 0.16 to 0.63 eV under the calculated ones. The change from one contact to another is much less sure: in those spectra it was 0.23 eV off, no better than predicting no change (0.20), and in devices, mostly of thicker flakes that were calculated as one sheet, it was 0.34 eV off against 0.42, a gain that rests on one laboratory's series, with only 5 of 14 large calculated changes measured at half their size or more. One more measured contact gave no result, as its relaxation didn't settle. A later comparison, with one spectrum each of MoSSe, WSSe, PtTe₂, phosphorene, arsenene and PbI₂ (such as that of Sakano et al.), was worse: their hole barriers were 0.38 eV off (0.73 for phosphorene), and a change of channel 0.41 eV, against 0.73 for predicting none. Beyond those, only the dichalcogenides of Mo and W, PtSe₂, InSe and GaSe were compared. The other properties, the metallic compounds and most of the other contacts weren't.", "properties": {"electron barrier": {"bar": "missed, with an error of 0.23 eV in a change of contact in spectra, against 0.20 for predicting no change, though it met the bar in devices and, over all the spectra, for a change of channel", "least_change_taken_as_resolved": "0.45 eV"}, "hole barrier": {"bar": "missed, with an error of 0.23 eV in a change of contact in spectra, against 0.20 for predicting no change, though it met the bar in devices and, over all the spectra, for a change of channel", "least_change_taken_as_resolved": "0.45 eV"}}, "failed": {"a barrier's change between two contacts, against spectra": "an error in a change of 0.23 eV, against a bar of 0.40 and 0.20 for predicting no change, though it beat that against devices"}}, "limits": "This is an ideal, clean and static contact to an undoped sheet, unlike a metal that is evaporated straight onto one. The free sheet's edges are moved rigidly, which leaves out the contact's screening of the gap and the mixing of their states. Barriers read from transistors can be far lower. Only pure Fe, Co and Ni have spin, and no charge density wave is looked for, though a contact's free top layer can relax into one. The sheet can shift one thin slab's work function by up to about 0.3 eV.", "definitions": "The electron barrier is the sheet's conduction edge less the Fermi level, and the hole barrier the Fermi level less its valence edge. The spacing is between the two facing planes of atoms. The work of separation parts the two without letting either relax.", "free_sheet": {"structure": "GaSe type", "lattice_A": [3.576, 3.576], "ionisation_energy_eV": 6.808, "electron_affinity_eV": 3.534}, "values": {"electron_barrier_eV": 1.267, "hole_barrier_eV": 2.007, "work_function_of_slab_underside_eV": 4.865, "vacuum_level_change_on_adding_sheet_eV": -0.06, "rigid_work_of_separation_J_per_m2": 0.216, "spacing_between_outer_planes_A": 3.632}, "cells": [{"contact_thickness": "2 layers", "contact_strains": [-0.0021, -0.0021], "area_A2": 177.19, "weight": 1, "values": {"electron_barrier_eV": 1.267, "hole_barrier_eV": 2.007, "work_function_of_slab_underside_eV": 4.865, "vacuum_level_change_on_adding_sheet_eV": -0.06, "rigid_work_of_separation_J_per_m2": 0.216, "spacing_between_outer_planes_A": 3.632}, "largest_force_eV_per_A": 0.013, "structure_from_learned_potential": {"cell_A": [[14.304, 0.0, 0.0], [-7.152, 12.387, 0.0], [0.0, 0.0, 32.662]], "symbols": ["Ga", "Ga", "S", "S", "Ga", "Ga", "S", "S", "Ga", "Ga", "S", "S", "Ga", "Ga", "S", "S", "Ga", "Ga", "S", "S", "Ga", "Ga", "S", "S", "Ga", "Ga", "S", "S", "Ga", "Ga", "S", "S", "Ga", "Ga", "S", "S", "Ga", "Ga", "S", "S", "Ga", "Ga", "S", "S", "Ga", "Ga", "S", "S", "Ga", "Ga", "S", "S", "Ga", "Ga", "S", "S", "Ga", "Ga", "S", "S", "Ga", "Ga", "S", "S", "Te", "Te", "Te", "Te", "Te", "Te", "Te", "Te", "Te", "Te", "Te", "Te", "Te", "Hf", "Hf", "Hf", "Hf", "Hf", "Hf", "Hf", "Hf", "Hf", "Hf", "Hf", "Hf", "Hf", "Te", "Te", "Te", "Te", "Te", "Te", "Te", "Te", "Te", "Te", "Te", "Te", "Te", "Te", "Te", "Te", "Te", "Te", "Te", "Te", "Te", "Te", "Te", "Te", "Te", "Te", "Hf", "Hf", "Hf", "Hf", "Hf", "Hf", "Hf", "Hf", "Hf", "Hf", "Hf", "Hf", "Hf", "Te", "Te", "Te", "Te", "Te", "Te", "Te", "Te", "Te", "Te", "Te", "Te", "Te"], "positions_A": [[1.255, 5.262, 24.528], [1.247, 5.256, 22.078], [1.259, 7.319, 25.633], [1.226, 7.335, 21.034], [-0.536, 8.362, 24.583], [-0.545, 8.361, 22.141], [-0.53, 10.432, 25.662], [-0.533, 10.432, 21.085], [-2.317, 11.471, 24.583], [-2.319, 11.479, 22.142], [-2.315, 13.548, 25.633], [-2.294, 13.528, 21.034], [-4.101, 14.564, 24.528], [-4.101, 14.567, 22.078], [-4.103, 16.629, 25.604], [-4.111, 16.625, 20.985], [4.838, 5.266, 24.515], [4.837, 5.264, 22.062], [4.839, 7.326, 25.608], [4.816, 7.329, 20.984], [3.044, 8.353, 24.546], [3.037, 8.345, 22.099], [3.06, 10.42, 25.632], [3.029, 10.411, 21.031], [1.265, 11.459, 24.58], [1.268, 11.457, 22.138], [1.27, 13.538, 25.631], [1.27, 13.504, 21.03], [-0.518, 14.565, 24.546], [-0.508, 14.568, 22.098], [-0.526, 16.636, 25.608], [-0.519, 16.618, 20.984], [8.41, 5.275, 24.515], [8.411, 5.281, 22.063], [8.397, 7.334, 25.61], [8.408, 7.355, 20.987], [6.616, 8.364, 24.516], [6.609, 8.369, 22.064], [6.621, 10.429, 25.605], [6.62, 10.437, 20.986], [4.834, 11.458, 24.526], [4.832, 11.458, 22.076], [4.84, 13.527, 25.602], [4.834, 13.516, 20.979], [3.052, 14.561, 24.525], [3.061, 14.562, 22.075], [3.04, 16.627, 25.604], [3.045, 16.627, 20.985], [11.98, 5.271, 24.528], [11.976, 5.274, 22.078], [11.967, 7.328, 25.634], [11.97, 7.36, 21.036], [10.187, 8.374, 24.549], [10.178, 8.386, 22.103], [10.183, 10.44, 25.635], [10.209, 10.459, 21.037], [8.405, 11.469, 24.529], [8.398, 11.482, 22.08], [8.407, 13.538, 25.603], [8.419, 13.54, 20.984], [6.621, 14.56, 24.512], [6.619, 14.562, 22.058], [6.615, 16.62, 25.603], [6.604, 16.632, 20.982], [0.001, -0.006, 17.458], [3.84, 0.941, 17.446], [1.108, 3.804, 17.459], [-1.63, 6.657, 17.446], [-4.394, 9.511, 17.448], [7.694, 1.907, 17.45], [4.95, 4.761, 17.47], [2.218, 7.628, 17.451], [-0.545, 10.478, 17.425], [11.56, 2.857, 17.459], [8.81, 5.706, 17.469], [6.061, 8.576, 17.469], [3.307, 11.448, 17.448], [1.65, 1.576, 15.702], [5.496, 2.535, 15.707], [2.762, 5.392, 15.71], [0.019, 8.245, 15.696], [-2.751, 11.1, 15.695], [9.358, 3.485, 15.709], [6.61, 6.342, 15.719], [3.87, 9.211, 15.708], [1.107, 12.071, 15.695], [-1.086, 4.431, 15.703], [-3.838, 7.281, 15.708], [7.71, 10.15, 15.708], [12.113, 0.632, 15.702], [-0.544, 2.22, 13.94], [3.302, 3.176, 13.949], [0.563, 6.026, 13.946], [-2.195, 8.88, 13.948], [-4.953, 11.745, 13.944], [7.153, 4.13, 13.957], [4.414, 6.986, 13.958], [1.665, 9.847, 13.948], [6.05, 0.32, 13.947], [11.01, 5.072, 13.948], [8.257, 7.929, 13.957], [5.512, 10.798, 13.948], [9.909, 1.275, 13.944], [0.0, 0.0, 10.507], [3.851, 0.953, 10.507], [1.1, 3.812, 10.507], [-1.65, 6.67, 10.507], [-4.401, 9.529, 10.507], [7.702, 1.906, 10.507], [4.951, 4.764, 10.507], [2.201, 7.623, 10.507], [-0.55, 10.482, 10.507], [11.553, 2.859, 10.507], [8.802, 5.717, 10.507], [6.052, 8.576, 10.507], [3.301, 11.434, 10.507], [1.65, 1.588, 8.756], [5.501, 2.541, 8.756], [2.751, 5.4, 8.756], [0.0, 8.258, 8.756], [-2.751, 11.117, 8.756], [9.352, 3.494, 8.756], [6.602, 6.352, 8.756], [3.851, 9.211, 8.756], [1.1, 12.07, 8.756], [-1.1, 4.447, 8.756], [-3.851, 7.305, 8.756], [7.702, 10.164, 8.756], [12.103, 0.635, 8.756], [-0.55, 2.223, 7.0], [3.301, 3.176, 7.0], [0.55, 6.035, 7.0], [-2.201, 8.894, 7.0], [-4.951, 11.752, 7.0], [7.152, 4.129, 7.0], [4.401, 6.988, 7.0], [1.65, 9.846, 7.0], [6.052, 0.318, 7.0], [11.003, 5.082, 7.0], [8.252, 7.941, 7.0], [5.501, 10.799, 7.0], [9.903, 1.27, 7.0]]}, "structure_after_dft": {"cell_A": [[14.304, 0.0, 0.0], [-7.152, 12.387, 0.0], [0.0, 0.0, 32.662]], "symbols": ["Ga", "Ga", "S", "S", "Ga", "Ga", "S", "S", "Ga", "Ga", "S", "S", "Ga", "Ga", "S", "S", "Ga", "Ga", "S", "S", "Ga", "Ga", "S", "S", "Ga", "Ga", "S", "S", "Ga", "Ga", "S", "S", "Ga", "Ga", "S", "S", "Ga", "Ga", "S", "S", "Ga", "Ga", "S", "S", "Ga", "Ga", "S", "S", "Ga", "Ga", "S", "S", "Ga", "Ga", "S", "S", "Ga", "Ga", "S", "S", "Ga", "Ga", "S", "S", "Te", "Te", "Te", "Te", "Te", "Te", "Te", "Te", "Te", "Te", "Te", "Te", "Te", "Hf", "Hf", "Hf", "Hf", "Hf", "Hf", "Hf", "Hf", "Hf", "Hf", "Hf", "Hf", "Hf", "Te", "Te", "Te", "Te", "Te", "Te", "Te", "Te", "Te", "Te", "Te", "Te", "Te", "Te", "Te", "Te", "Te", "Te", "Te", "Te", "Te", "Te", "Te", "Te", "Te", "Te", "Hf", "Hf", "Hf", "Hf", "Hf", "Hf", "Hf", "Hf", "Hf", "Hf", "Hf", "Hf", "Hf", "Te", "Te", "Te", "Te", "Te", "Te", "Te", "Te", "Te", "Te", "Te", "Te", "Te"], "positions_A": [[1.254, 5.263, 24.523], [1.249, 5.258, 22.084], [1.256, 7.322, 25.613], [1.234, 7.332, 21.035], [-0.538, 8.364, 24.56], [-0.542, 8.362, 22.13], [-0.532, 10.43, 25.633], [-0.532, 10.429, 21.071], [-2.319, 11.468, 24.56], [-2.317, 11.473, 22.13], [-2.317, 13.542, 25.614], [-2.3, 13.526, 21.035], [-4.104, 14.562, 24.523], [-4.102, 14.563, 22.083], [-4.105, 16.626, 25.595], [-4.11, 16.623, 20.999], [4.835, 5.266, 24.512], [4.836, 5.263, 22.071], [4.836, 7.326, 25.597], [4.821, 7.328, 20.997], [3.042, 8.356, 24.535], [3.038, 8.348, 22.098], [3.054, 10.421, 25.612], [3.033, 10.413, 21.032], [1.26, 11.459, 24.558], [1.264, 11.456, 22.127], [1.266, 13.534, 25.612], [1.267, 13.509, 21.033], [-0.523, 14.563, 24.535], [-0.514, 14.564, 22.098], [-0.528, 16.632, 25.597], [-0.522, 16.618, 20.997], [8.408, 5.274, 24.513], [8.41, 5.277, 22.072], [8.398, 7.334, 25.598], [8.407, 7.348, 21.0], [6.614, 8.365, 24.513], [6.611, 8.367, 22.072], [6.618, 10.428, 25.595], [6.62, 10.434, 20.998], [4.831, 11.459, 24.521], [4.831, 11.457, 22.081], [4.837, 13.526, 25.592], [4.832, 13.517, 20.994], [3.049, 14.561, 24.521], [3.056, 14.56, 22.081], [3.04, 16.626, 25.594], [3.044, 16.625, 20.998], [11.98, 5.271, 24.523], [11.977, 5.273, 22.084], [11.97, 7.329, 25.615], [11.972, 7.352, 21.037], [10.187, 8.373, 24.538], [10.182, 8.38, 22.102], [10.185, 10.437, 25.615], [10.206, 10.45, 21.038], [8.403, 11.468, 24.524], [8.401, 11.475, 22.084], [8.406, 13.534, 25.594], [8.417, 13.534, 20.996], [6.619, 14.56, 24.508], [6.619, 14.56, 22.066], [6.615, 16.62, 25.593], [6.608, 16.629, 20.998], [0.001, -0.005, 17.388], [3.843, 0.94, 17.379], [1.107, 3.803, 17.388], [-1.632, 6.658, 17.377], [-4.395, 9.513, 17.379], [7.698, 1.905, 17.382], [4.951, 4.759, 17.399], [2.214, 7.625, 17.381], [-0.545, 10.477, 17.363], [11.562, 2.856, 17.388], [8.812, 5.707, 17.397], [6.059, 8.576, 17.397], [3.306, 11.445, 17.379], [1.651, 1.58, 15.631], [5.5, 2.536, 15.64], [2.759, 5.394, 15.64], [0.011, 8.252, 15.626], [-2.749, 11.108, 15.626], [9.357, 3.49, 15.64], [6.607, 6.346, 15.652], [3.861, 9.211, 15.639], [1.104, 12.07, 15.628], [-1.09, 4.438, 15.631], [-3.843, 7.293, 15.637], [7.706, 10.156, 15.638], [12.109, 0.634, 15.631], [-0.545, 2.218, 13.88], [3.304, 3.174, 13.887], [0.562, 6.027, 13.883], [-2.197, 8.882, 13.882], [-4.952, 11.743, 13.883], [7.153, 4.128, 13.895], [4.413, 6.984, 13.895], [1.662, 9.844, 13.883], [6.051, 0.318, 13.883], [11.007, 5.072, 13.886], [8.255, 7.929, 13.894], [5.51, 10.795, 13.886], [9.907, 1.272, 13.883], [0.0, 0.0, 10.573], [3.851, 0.953, 10.573], [1.1, 3.812, 10.573], [-1.65, 6.67, 10.573], [-4.401, 9.529, 10.573], [7.702, 1.906, 10.573], [4.951, 4.764, 10.573], [2.201, 7.623, 10.573], [-0.55, 10.482, 10.573], [11.553, 2.859, 10.573], [8.802, 5.717, 10.573], [6.052, 8.576, 10.573], [3.301, 11.434, 10.573], [1.65, 1.588, 8.826], [5.501, 2.541, 8.826], [2.751, 5.4, 8.826], [0.0, 8.258, 8.826], [-2.751, 11.117, 8.826], [9.352, 3.494, 8.826], [6.602, 6.352, 8.826], [3.851, 9.211, 8.826], [1.1, 12.07, 8.826], [-1.1, 4.447, 8.826], [-3.851, 7.305, 8.826], [7.702, 10.164, 8.826], [12.103, 0.635, 8.826], [-0.55, 2.223, 7.075], [3.301, 3.176, 7.075], [0.55, 6.035, 7.075], [-2.201, 8.894, 7.075], [-4.951, 11.752, 7.075], [7.152, 4.129, 7.075], [4.401, 6.988, 7.075], [1.65, 9.846, 7.075], [6.052, 0.318, 7.075], [11.003, 5.082, 7.075], [8.252, 7.941, 7.075], [5.501, 10.799, 7.075], [9.903, 1.27, 7.075]]}}], "run_times": ["starting structure from the learned potential PET-MAD (142 atoms): 48 s on 16 vCPUs (AMD EPYC).", "r²SCAN+rVV10 relaxation in our DFT code (142 atoms): 746 s on 60 vCPUs (AMD EPYC).", "r²SCAN+rVV10 single point in our DFT code (142 atoms): 606 s on 60 vCPUs (Intel Xeon).", "r²SCAN+rVV10 single points on the whole and its two parts in our DFT code (142 atoms): 238 s on 60 vCPUs (AMD EPYC)."]}